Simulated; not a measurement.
{"formula": "SbO2H5Cl6", "space_group": "C2/c", "property": "Mössbauer parameters", "of": {"nucleus": "121Sb"}, "method": {"name": "r²SCAN+rVV10", "program": "dft", "known_error": "In our tests its isomer shifts missed 16 measured ones by 0.5 mm/s on average, and its quadrupole couplings missed 83 measured ones of various elements, three of them Sb's, by 10% in the median."}, "notes": ["The parameters are for atoms at rest. Velocities are for the γ ray of 37.13 keV. The coupling is eQVzz, for the ground level's tabulated quadrupole moment Q of −543 mb (Stone, IAEA, INDC(NDS)-0833, 2021).", "The isomer shift is against InSb, from the density at the nucleus by a straight line that is fitted to the measured shifts of 16 sites. In our tests that line put InSb itself at +0.47 mm/s, and not at zero. How well it ranks similar crystals hasn't been tested.", "Spin–orbit coupling is left out, which can move the gradients at and beside Sb. In our tests it moved some heavy elements' by next to nothing, and Bi's in Bi₂Se₃ by over half.", "The remaining notes are on the crystal's structure and ground state.", "In a crystal of molecules, the gap in r²SCAN+rVV10 was typically 35 to 45% narrower than by G₀W₀ in our tests."], "structure": {"cell": {"a": 11.912, "b": 6.892, "c": 13.399, "beta": 119.18}, "sites": [["Sb", "4c", 0.25, 0.25, 0], ["O", "8f", 0.0041, 0.2378, 0.1619], ["H", "4e", 0, 0.2364, 0.25], ["H", "8f", 0.0672, 0.1678, 0.3999], ["H", "8f", 0.0005, 0.3709, 0.1349], ["Cl", "8f", 0.0227, 0.3162, 0.9036], ["Cl", "8f", 0.2119, 0.0413, 0.5767], ["Cl", "8f", 0.2749, 0.4292, 0.1605]], "relaxed_in": "r²SCAN+rVV10", "starting_structure": "a calculated one from the Materials Project"}, "values": {"sites": {"Sb": {"isomer_shift_mm_per_s": 4.7, "quadrupole_coupling_mm_per_s": 1.92, "Vzz_1e21_V_per_m2": -4.39, "asymmetry": 0.33, "Vzz_axis": "towards a neighbouring Cl"}}}, "ground_state": {"method": "r²SCAN+rVV10", "program": "dft", "energy_above_hull_meV_per_atom": 0, "magnetic_order": "none"}, "notes_on_the_results": {"notes": ["By Löwdin's projections, Sb's valence shell holds 1.27 s and 2.18 p electrons, of which the p orbital along the axis of Vzz holds 0.73 electrons, and the two across it 0.72 each on average. These counts move charge from anions to cations, so they compare only between sites with like neighbours, and to about 0.03 electron. In our tests an imbalance of under 0.2 electron followed the gradient poorly. In a few test crystals an s electron was worth about −19 mm/s of shift, and a p electron +1."]}, "run_times": {"this_property": ["r²SCAN+rVV10 single point with electric field gradients (28 atoms, 96 k-points): 17 s on 16 vCPUs (Intel Xeon).", "r²SCAN+rVV10 single point (28 atoms, 96 k-points): 12 s on 16 vCPUs (AMD EPYC).", "Together these used 7.7 vCPU-minutes."]}}